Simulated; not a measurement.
{"formula": "BaBAsO5", "space_group": "P3_121", "property": "large polarons", "method": {"name": "r²SCAN, by Fröhlich's model and Feynman's solution of it, from the band masses, the Born charges and the vibrations at Γ", "program": "dft", "known_error": "In our tests on six simple semiconductors and halides, the electrons' coupling lay within 20% of the value that follows from measurements in five (listed by Devreese, arXiv:cond-mat/0004497) and was half of it in CuCl (whose measured phonon we took from memory), and holes, edges of d or f bands and compounds of Pb, Bi or Po weren't tested."}, "notes": ["Spin–orbit coupling is left out. Where the edge is made of the p, d or f levels of As, it can change a mass severalfold, and the other values change with the mass.", "Masses are in electron masses, at the polar phonons' energy from each band edge, and α is the Fröhlich coupling. The model leaves out short-range forces, which can trap a carrier whatever its α.", "The remaining notes are on the crystal's structure and ground state.", "The gap in r²SCAN is typically 20 to 30% too narrow, by our tests."], "values": {"electron_frohlich_coupling": 2.94, "electron_polaron_binding_meV": 154, "electron_polaron_mass_m_e": 0.99, "hole_frohlich_coupling": null, "hole_polaron_binding_meV": null, "hole_polaron_mass_m_e": null, "mean_longitudinal_polar_phonon_meV": 50}, "structure": {"cell": {"a": 7.32, "c": 7.122}, "sites": [["Ba", "3a", 0.3905, 0, "1/3"], ["B", "3a", 0.9037, 0, "1/3"], ["As", "3b", 0.3951, 0, "5/6"], ["O", "3b", 0.9715, 0, "5/6"], ["O", "6c", 0.1438, 0.3225, 0.023], ["O", "6c", 0.1508, 0.5845, 0.3151]], "relaxed_in": "r²SCAN", "starting_structure": "a measured one from the Crystallography Open Database"}, "ground_state": {"method": "r²SCAN", "program": "dft", "energy_above_hull_meV_per_atom": 0, "magnetic_order": "none"}, "notes_on_the_results": {"notes": ["ε∞ is 2.94 and ε₀ is 8.59, and 1/ε∞ − 1/ε₀, as a mean over directions, is 0.224. The longitudinal polar modes that screen most lie between 17 and 128 meV. One mean stands for them only roughly.", "Electrons, at Γ: the conductivity mass is 0.53, and α uses ⟨√m⟩² = 0.54. Summed over the polar modes, α is 2.94, and with a mean phonon of 50 meV the length √(ħ/2mω) is 11.9 Å. The polaron is bound by 154 meV, and its mass is 0.99.", "Holes, at Γ: the conductivity mass is 1.4, and α uses ⟨√m⟩² = 2.9. Summed over the polar modes, α is 6.99, and with a mean phonon of 49 meV the length √(ħ/2mω) is 5.1 Å. The polaron is bound by 400 meV, and its mass is 120. With the band's anisotropy, the coupling is taken to add to the polaron's mass as α = 9.56 would in a round band. By direction and band, the masses run from about 0.68 to 13 or more, so one mass stands for them only roughly. The polaron's binding and mass are unsure, since so strongly coupled a carrier may well trap itself and hop, which a large polaron's model doesn't describe. None of these numbers for the holes counts as a value, since in r²SCAN another valley, or a flat stretch of the band, lies within 0.05 eV of their edge, and the model leaves that out.", "The remaining notes are on the crystal's structure and ground state.", "The crystal's relaxation began in space group P3_1 with 24 atoms in the primitive cell, and ended within 0.03 Å of the higher symmetry of space group P3_121."]}, "run_times": {"this_property": ["r²SCAN DFPT Γ-point phonons, permittivity and Born charges with their ground state (24 atoms, 4×4×4 k-mesh): 26 min on 16 vCPUs (Intel Xeon).", "r²SCAN single point with band energies, 4 runs (24 atoms, 4×4×4 k-mesh): from 8 s (bands at 21 k-points) to 18 s (bands at 77 k-points) on 16 vCPUs, summing to 49 s.", "Together these used 7.2 vCPU-hours."]}}